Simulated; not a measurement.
{"material": "amorphous Nb₆₅Ti₃₅ oxide", "family": "optical oxide films and glasses", "design": {"base": "Nb", "second": "Ti", "second_percent": 35, "third": null, "third_percent": 0, "fourth": null, "fourth_percent": 0}, "nominal_atomic_percent": {"Nb": 19.55, "O": 69.92, "Ti": 10.53}, "method": "One cell of this glass, which learned potentials quenched from the melt and DFT then relaxed. One cell's values scatter about the glass's. Springs kept the hot anions from pairing. So fast a quench leaves more disorder than a real glass has, and the composition may really crystallise or unmix. VASP then calculated the cells in r²SCAN+rVV10 at one k-point, without spin. A cell counts as relaxed if no force is over 0.15 eV/Å. A learned potential proposes how the ions follow a strain or a field, and directions in which it slides are pinned. That can leave one cell's modulus a fifth too high. The moduli are Voigt's averages, an upper bound. Neighbours are counted within 1.32 times the cation's usual distance to its three nearest anions, and their means are over the cations. The mean bond length averages each kind of bond's median. The formation energy is from the elements' crystals and molecules, whose runs had their own cutoff and k-meshes, with no correction. The electrons' responses are plain r²SCAN's. The spectrum is of independent electrons on a finer mesh, with the empty bands raised by HSE06's shift. Tauc's line is fitted where α is 30,000 to 200,000 per cm, and no gap is given where it ends well below the cells' lowest transitions. The index is at 633 nm, from ε∞ in a finite field, with that spectrum's dispersion.", "check_against_measurements": {"summary": "Against measurements on dense films and bulk glasses of oxides and oxynitrides, this method's mean error, and its root-mean-square error in a change, were: density 1% low and 5% (45 cases); Young's modulus 18% low and 21% (29 cases); index 1% high and 3% (34 cases); dielectric constant κ 3% low and 37% (76 cases); Tauc gap 13% low and 23% (31 cases, and 1 with no value). Over amorphous materials of all sorts, they were 1% high and 2% for 50 bond lengths, and 1% high and 13% for 53 coordination numbers. No formation energy or thermal conductivity was compared.", "properties": {"density": {"bar": "met", "least_change_taken_as_resolved": "12%"}, "Young's modulus": {"bar": "missed, with an error in a change of 21% (23% among films), against a bar of 11% and 64% for predicting no change", "least_change_taken_as_resolved": "26%"}, "refractive index": {"bar": "missed, with an error in a change of 4.1% among films, against a bar of 3.5% and 19% for predicting no change", "least_change_taken_as_resolved": "7%"}, "dielectric constant κ": {"bar": "missed, with an error in a change of 37% (45% among films), against a bar of 15% and 90% for predicting no change", "least_change_taken_as_resolved": "57%"}, "Tauc gap": {"bar": "missed, with an error in a change of 23%, against a bar of 9% and 39% for predicting no change", "least_change_taken_as_resolved": "26%"}, "mean bond length": {"bar": "missed, with an error in a change of 2.7% among films, against a bar of 2% and 22% for predicting no change", "least_change_taken_as_resolved": "4%"}, "mean coordination number": {"bar": "missed, with an error in a change of 13% (15% among films), against a bar of 10% and 69% for predicting no change", "least_change_taken_as_resolved": "17%"}}}, "atoms_in_the_cell": {"Nb": 20, "O": 70, "Ti": 10}, "density_g_per_cm3": 4.205, "youngs_modulus_gpa": 81.028, "mean_coordination": 5.633, "mean_bond_length_angstrom": 1.959, "formation_energy_ev_per_atom": -2.964, "static_dielectric_constant": 24.823, "refractive_index": 2.239, "tauc_gap_ev": 4.163, "bulk_modulus_gpa": 69.055, "shear_modulus_gpa": 31.059, "electronic_dielectric_constant": 4.737, "hse06_gap_between_levels_at_gamma_ev": 4.269, "failures": [], "structure_from_the_learned_potential": {"cubic_cell_side_angstrom": 11.116, "positions_angstrom": {"Nb": [[4.052, 4.006, 1.622], [8.598, 0.047, 3.478], [2.734, 0.752, 0.101], [8.757, 9.583, 9.757], [7.011, 10.145, 7.18], [1.045, 8.554, 6.616], [7.366, 8.167, 4.427], [11.094, 4.924, 6.308], [10.755, 6.479, 9.189], [6.927, 6.839, 9.243], [5.185, 0.763, 9.143], [2.011, 6.462, 3.755], [0.641, 1.683, 3.187], [1.509, 6.54, 0.5], [10.862, 1.841, 10.723], [3.696, 5.458, 9.748], [6.878, 2.477, 5.362], [4.362, 8.606, 5.207], [0.548, 0.584, 6.603], [3.401, 8.833, 0.754]], "O": [[3.264, 4.206, 8.397], [0.575, 8.152, 8.564], [2.705, 4.974, 0.435], [7.72, 10.038, 5.279], [2.615, 7.52, 2.054], [5.676, 2.449, 8.763], [0.196, 10.018, 5.684], [0.019, 3.374, 2.816], [8.873, 10.232, 7.865], [1.275, 8.369, 0.085], [3.071, 9.879, 10.214], [10.39, 0.213, 3.06], [0.237, 1.627, 5.034], [8.222, 2.85, 8.968], [3.086, 2.433, 0.713], [6.846, 7.343, 11.11], [6.938, 3.917, 6.5], [7.12, 0.117, 9.263], [9.126, 7.584, 9.459], [4.921, 2.415, 2.408], [10.325, 1.333, 7.609], [5.483, 8.521, 3.732], [5.443, 0.048, 2.802], [4.969, 0.562, 0.02], [6.827, 2.604, 0.374], [9.414, 4.558, 5.611], [6.992, 3.599, 3.865], [1.306, 10.229, 7.83], [3.324, 1.366, 9.326], [7.461, 5.171, 9.966], [8.691, 7.29, 5.328], [1.583, 6.034, 9.605], [7.924, 9.656, 0.319], [7.369, 1.034, 6.904], [0.898, 2.81, 9.597], [8.072, 9.352, 2.961], [1.104, 5.142, 4.805], [0.993, 3.632, 7.09], [2.466, 1.473, 3.449], [5.622, 5.069, 1.907], [6.639, 6.086, 4.681], [3.514, 7.201, 10.792], [6.017, 8.543, 6.206], [7.006, 8.766, 8.679], [2.863, 8.403, 6.621], [4.892, 4.314, 10.619], [7.789, 0.842, 2.052], [0.68, 5.915, 2.191], [9.449, 0.777, 10.118], [10.067, 3.317, 0.413], [2.869, 10.582, 1.512], [0.763, 1.346, 1.171], [2.183, 1.42, 6.98], [8.773, 4.967, 2.279], [10.501, 9.628, 10.213], [8.39, 1.487, 4.658], [10.731, 5.971, 0.002], [5.175, 8.987, 1.119], [3.108, 4.677, 2.978], [5.176, 1.713, 5.118], [7.41, 7.142, 2.631], [1.106, 0.324, 10.176], [7.63, 6.321, 7.549], [3.74, 10.322, 4.77], [3.628, 6.911, 4.613], [10.201, 5.042, 8.295], [0.185, 6.735, 6.813], [5.111, 6.404, 8.869], [5.185, 10.743, 7.607], [1.154, 7.797, 4.659]], "Ti": [[6.034, 1.277, 1.453], [7.038, 5.26, 2.965], [1.197, 9.634, 9.641], [4.212, 0.782, 3.839], [6.765, 3.512, 9.976], [7.855, 5.545, 6.0], [2.164, 2.762, 8.263], [8.584, 1.254, 8.381], [6.944, 8.476, 1.348], [10.352, 4.665, 1.649]]}}, "structure_relaxed_by_dft": {"cubic_cell_side_angstrom": 11.093, "positions_angstrom": {"Nb": [[4.067, 3.992, 1.614], [8.61, 0.05, 3.502], [2.696, 0.75, 0.129], [8.708, 9.603, 9.748], [6.985, 10.127, 7.17], [1.032, 8.527, 6.579], [7.361, 8.158, 4.424], [11.065, 4.896, 6.275], [10.703, 6.466, 9.152], [6.927, 6.814, 9.228], [5.143, 0.764, 9.135], [2.027, 6.435, 3.743], [0.647, 1.682, 3.184], [1.495, 6.522, 0.491], [10.822, 1.829, 10.681], [3.682, 5.444, 9.72], [6.868, 2.472, 5.365], [4.363, 8.591, 5.201], [0.54, 0.591, 6.592], [3.393, 8.808, 0.747]], "O": [[3.272, 4.182, 8.375], [0.588, 8.114, 8.534], [2.72, 4.98, 0.442], [7.726, 10.04, 5.269], [2.617, 7.489, 2.052], [5.647, 2.445, 8.735], [0.187, 10.014, 5.656], [0.016, 3.368, 2.812], [8.862, 10.236, 7.853], [1.271, 8.355, 0.093], [3.06, 9.869, 10.191], [10.399, 0.205, 3.057], [0.235, 1.642, 5.033], [8.223, 2.862, 8.975], [3.085, 2.43, 0.719], [6.867, 7.364, 11.079], [6.915, 3.902, 6.523], [7.089, 0.125, 9.231], [9.089, 7.555, 9.432], [4.937, 2.383, 2.41], [10.312, 1.366, 7.622], [5.471, 8.49, 3.718], [5.454, 0.017, 2.794], [4.951, 0.536, 0.015], [6.815, 2.589, 0.374], [9.381, 4.538, 5.569], [6.959, 3.612, 3.872], [1.279, 10.21, 7.816], [3.294, 1.358, 9.314], [7.441, 5.159, 9.966], [8.695, 7.275, 5.289], [1.578, 6.001, 9.589], [7.881, 9.714, 0.33], [7.34, 1.05, 6.894], [0.899, 2.809, 9.588], [8.049, 9.35, 2.947], [1.116, 5.116, 4.797], [0.978, 3.604, 7.08], [2.473, 1.479, 3.434], [5.627, 5.069, 1.888], [6.611, 6.085, 4.689], [3.511, 7.2, 10.744], [6.021, 8.523, 6.198], [6.999, 8.767, 8.667], [2.847, 8.39, 6.605], [4.878, 4.3, 10.612], [7.798, 0.863, 2.08], [0.686, 5.889, 2.186], [9.405, 0.737, 10.086], [10.029, 3.297, 0.405], [2.839, 10.55, 1.529], [0.765, 1.365, 1.155], [2.193, 1.398, 6.954], [8.764, 4.965, 2.289], [10.467, 9.579, 10.185], [8.394, 1.521, 4.646], [10.701, 5.961, 11.092], [5.165, 8.972, 1.113], [3.125, 4.659, 2.977], [5.174, 1.694, 5.115], [7.405, 7.136, 2.627], [1.078, 0.318, 10.161], [7.622, 6.335, 7.519], [3.739, 10.301, 4.747], [3.629, 6.884, 4.63], [10.153, 5.026, 8.256], [0.174, 6.711, 6.781], [5.114, 6.376, 8.842], [5.166, 10.712, 7.585], [1.159, 7.777, 4.642]], "Ti": [[6.042, 1.241, 1.454], [7.029, 5.258, 2.965], [1.169, 9.606, 9.616], [4.22, 0.786, 3.822], [6.745, 3.491, 9.955], [7.822, 5.512, 5.986], [2.157, 2.75, 8.242], [8.567, 1.268, 8.353], [6.94, 8.485, 1.358], [10.334, 4.648, 1.639]]}}, "run_times": ["melt and quench on the learned potential PET-MAD-S 1.6 (with VASP's single points, to correct its pressure), 5 runs (100 to 103 atoms): 4,369 to 9,290 s each on 4 vCPUs (AMD EPYC, Intel Xeon).", "r²SCAN+rVV10 relaxation in VASP, 6 runs (100 to 103 atoms): 605 to 2,819 s each on 16 vCPUs (AMD EPYC, Intel Xeon).", "r²SCAN response to a field in VASP, 4 runs (100 to 103 atoms): 2,321 to 4,018 s each on 16 vCPUs (AMD EPYC, Intel Xeon).", "r²SCAN response to a field in VASP (again, by damped steps, as the Born charges had missed their sum rule), 2 runs (103 atoms): 5,253 to 7,002 s each on 16 vCPUs (AMD EPYC).", "r²SCAN+rVV10 force constants in VASP, 4 runs (100 to 103 atoms): 694 to 1,014 s each on 16 vCPUs (AMD EPYC, Intel Xeon).", "r²SCAN+rVV10 elastic constants in VASP, 6 runs (100 to 103 atoms): 1,095 to 3,212 s each on 16 vCPUs (AMD EPYC, Intel Xeon).", "HSE06 levels in VASP, 4 runs (100 to 103 atoms): 288 to 528 s each on 16 vCPUs (AMD EPYC, Intel Xeon).", "r²SCAN optical spectrum in VASP, 4 runs (100 to 103 atoms): 753 to 1,361 s each on 16 vCPUs (AMD EPYC, Intel Xeon).", "melt and quench on the learned potential PET-MAD-S 1.6 (103 atoms): 4,792 s on 4 vCPUs (Intel Xeon).", "r²SCAN response to a field in VASP (again, by damped steps, as the Born charges had missed their sum rule), with no result: 7,841 s on 16 vCPUs (AMD EPYC)."]}